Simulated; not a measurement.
{"formula": "Hf3MoMn8", "space_group": "P1", "property": "relaxed structure and formation energy", "method": {"name": "r²SCAN", "program": "dft", "known_error": "On magnetic metals in our tests, it missed measured formation enthalpies by 0.08 eV per atom and volumes by 2% on average. Its competing phases and elements may have used any of our builds. Put on one zero, their energies agreed within 0.13 meV per atom in nine of ten, but about one magnetic run in fifty ended in another state."}, "notes": ["A learned potential took the relaxation's first steps, and DFT finished it. No distortion of lower symmetry was looked for, except any that an order of spins or orbitals brings, so the crystal may be unstable against one.", "The values with spin–orbit coupling rest on a further run, with no atom moved and the spins started along c. All the others leave it out.", "The hull is built from a list of measured and predicted phases of these elements, in the same method. Most of those were relaxed by a learned potential and then loosely by DFT, which in a few left the potential's cell as it was.", "In our tests the cohesive energies of 22 transition metals missed by 0.4 eV per atom on average, and a compound carries its elements' errors in proportion.", "The states at the Fermi level are averaged over about 0.1 eV.", "A label such as Hf1 counts that element's sites, in the structure's order.", "The formation energy is relative to hcp Hf, bcc Mo and antiferromagnetic δ-Mn (lower in r²SCAN than its usual form).", "Our list of phases has no other structure of this formula, so none was compared.", "A non-collinear magnetic order, of which none was calculated, may be lower.", "r²SCAN can give a metal moments that are too large, or that the real one lacks, and can choose the wrong order.", "r²SCAN's large moments on Mn made several metals' volumes over 5% too large in our tests."], "caution": "Some of these results are doubtful; see the notes after them.", "values": {"formation_energy_eV_per_atom": -0.076, "energy_above_hull_meV_per_atom": 67, "cohesive_energy_eV_per_atom": 4.29, "band_gap_eV": 0.0, "states_at_fermi_level_per_eV_per_atom": 0.74, "unenhanced_sommerfeld_coefficient_mJ_per_K2_per_mol_of_atoms": 1.75, "density_g_per_cm3": 9.73, "volume_Å3_per_atom": 15.23, "magnetic_order": "ferrimagnetic", "kind_of_order_is_decided_in_this_method": false, "net_moment_μB_per_formula_unit": 0.51, "formation_energy_with_spin_orbit_eV_per_atom": -0.08, "band_gap_with_spin_orbit_eV": 0.0, "states_at_fermi_level_with_spin_orbit_per_eV_per_atom": 0.75, "dimensions_of_bonding": 3, "is_polar": true, "nearest_neighbours_Å": {"Mn–Mn": 2.48, "Mo–Mn": 2.85, "Hf–Mn": 2.86}, "neighbours": {"Hf1": "12 Mn at 2.88 to 3.06 Å, 3 Mo (1 at 3.06, 1 at 3.07 and 1 at 3.12 Å) and 1 Hf at 3.11 Å", "Hf2": "12 Mn at 2.89 to 3.03 Å and 4 Hf (1 at 3.11, 2 at 3.14 and 1 at 3.15 Å)", "Hf3": "12 Mn at 2.86 to 3.09 Å, 1 Mo at 2.99 Å and 3 Hf (2 at 3.14 and 1 at 3.15 Å)", "Mo": "12 Mn at 2.85 to 3.03 Å and 4 Hf at 2.99 to 3.12 Å", "Mn1, Mn6 and Mn7": "6 Mn at 2.48 to 2.58 Å, 5 Hf at 2.89 to 3.09 Å and 1 Mo at 2.85 to 2.97 Å [icosahedron]", "Mn2, Mn3 and Mn5": "6 Mn at 2.49 to 2.58 Å, 4 Hf at 2.86 to 3.02 Å and 2 Mo at 2.88 to 3.02 Å [icosahedron]", "Mn4": "6 Mn at 2.48 to 2.56 Å, 3 Mo (1 at 2.90, 1 at 2.98 and 1 at 3.03 Å) and 3 Hf (2 at 2.95 and 1 at 2.98 Å) [icosahedron]", "Mn8": "6 Mn at 2.50 to 2.58 Å and 6 Hf at 2.96 to 3.02 Å [icosahedron]"}, "lowest_mixture_of_other_formulas": [{"formula": "HfMn2", "space_group": "P6_3/mmc", "share_of_atoms": 0.75, "formation_energy_eV_per_atom": -0.192, "structure_is_from": "the Materials Project"}, {"formula": "Mn", "share_of_atoms": 0.167}, {"formula": "Mo", "share_of_atoms": 0.083}], "energy_above_that_mixture_meV_per_atom": 67}, "structure": {"cell": {"a": 5.045, "b": 5.066, "c": 8.68, "alpha": 74.27, "beta": 73.58, "gamma": 60.45}, "sites": [["Hf", "1a", 0, 0, 0], ["Hf", "1a", 0.1512, 0.1311, 0.622], ["Hf", "1a", 0.53, 0.51, 0.4822], ["Mo", "1a", 0.6211, 0.6257, 0.1185], ["Mn", "1a", 0.0721, 0.5702, 0.8084], ["Mn", "1a", 0.0748, 0.5702, 0.3043], ["Mn", "1a", 0.0762, 0.0698, 0.3028], ["Mn", "1a", 0.3101, 0.3218, 0.0564], ["Mn", "1a", 0.5743, 0.0697, 0.3051], ["Mn", "1a", 0.5751, 0.0686, 0.8098], ["Mn", "1a", 0.5757, 0.5711, 0.8102], ["Mn", "1a", 0.8388, 0.8173, 0.5571]], "relaxed_in": "r²SCAN", "before_relaxation": {"source": "a calculated one from the Alexandria database", "space_group": "R3m", "cell": {"a": 4.888, "c": 23.954}, "sites": [["Hf", "3a", 0, 0, 0], ["Hf", "3a", 0, 0, 0.1264], ["Hf", "3a", 0, 0, 0.5032], ["Mo", "3a", 0, 0, 0.6266], ["Mn", "3a", 0, 0, 0.3138], ["Mn", "3a", 0, 0, 0.8142], ["Mn", "9b", 0.166, 0.834, 0.8987], ["Mn", "9b", 0.1669, 0.8331, 0.396]]}}, "notes_on_the_results": {"notes": ["The crystal's relaxation began in space group R3m with 12 atoms in the primitive cell, and didn't keep that symmetry.", "The magnetic order is undecided, since the lowest states are too close to rank with confidence."]}, "run_times": {"relaxation_and_ground_state": ["The learned potential PET-OMat, first guess at the structure, which DFT may not use (12 atoms): 10 s on 4 vCPUs (AMD EPYC).", "r²SCAN single point, 3 runs (12 atoms, spin-polarised): from 1.9 min (64 k-points) to 3.6 min (256 k-points, light settings) on 4 vCPUs (Intel Xeon), summing to 8.6 min.", "r²SCAN relaxation, 14 runs (spin-polarised): from 26 s (12 atoms, 256 k-points, 7 steps) to 4.6 min (24 atoms, 128 k-points, 8 steps) on 16 vCPUs, summing to 36 min.", "r²SCAN single point, 24 runs (12 atoms, 256 k-points, light settings): from 23 s to 2.3 min (spin-polarised) on 4 vCPUs, summing to 27 min.", "r²SCAN single point, 83 runs (spin-polarised): from 11 s (12 atoms, 256 k-points, light settings) to 5.3 min (24 atoms, 250 k-points) on 16 vCPUs, summing to 82 min.", "r²SCAN single point with band energies, 2 runs (12 atoms, 512 k-points, bands at 329 k-points, spin-polarised): 4.2 to 4.8 min each on 16 vCPUs (Intel Xeon).", "r²SCAN single point with density of states (12 atoms, 108 k-points, 864-point k-mesh for the density of states, spin-polarised): 1.9 min on 16 vCPUs (Intel Xeon).", "r²SCAN+SOC single point with density of states (12 atoms, 108 k-points, 864-point k-mesh for the density of states): 6.4 min on 16 vCPUs (Intel Xeon).", "Together these used 39 vCPU-hours."]}}